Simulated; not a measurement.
{"formula": "MgAg7Zn5", "space_group": "Imm2", "property": "plasma frequency and Fermi velocity", "method": {"name": "r²SCAN", "program": "The DFT code and BoltzTraP2 26.3.1", "known_error": "In our tests on 28 metals, its plasma frequencies missed the measured ones by 13% in the median and were mostly too high, most of all in the magnets Fe and FeSn, at 1.7 and 2.6 times the measured."}, "notes": ["BoltzTraP2 interpolated the bands from 407 irreducible k-points. The sums over the Fermi surface are at 300 K, without spin–orbit coupling. The plasma frequency is Drude's, unscreened. All electrons are taken to have one mean free path λ, which isn't calculated. Correlations that make electrons heavier are left out."], "values": {"plasma_frequency_eV": 6.53, "rms_fermi_velocity_1e5_m_per_s": 9.59, "resistivity_times_mean_free_path_1e-16_ohm_m2": 11.5, "lowest_plasma_frequency_eV": 6.18, "highest_plasma_frequency_eV": 6.99, "resistivity_times_mean_free_path_along_best_axis_1e-16_ohm_m2": 9.98, "resistivity_times_mean_free_path_along_worst_axis_1e-16_ohm_m2": 12.8}, "structure": {"cell": {"a": 5.092, "b": 9.129, "c": 9.266}, "sites": [["Mg", "2a", 0, 0, 0], ["Ag", "2a", 0, 0, 0.3485], ["Ag", "2a", 0, 0, 0.6501], ["Ag", "2b", 0, 0.5, 0.7145], ["Ag", "4d", 0, 0.3019, 0.4884], ["Ag", "4d", 0, 0.3454, 0.9937], ["Zn", "2b", 0, 0.5, 0.2685], ["Zn", "8e", 0.2497, 0.252, 0.2413]], "relaxed_in": "r²SCAN", "starting_structure": "a calculated one from the Alexandria database"}, "ground_state": {"method": "r²SCAN", "program": "dft", "energy_above_hull_meV_per_atom": 27, "magnetic_order": "none"}, "notes_on_the_results": {"notes": ["The plasma frequency is 6.99 eV along a, 6.37 along b and 6.18 along c, with a root mean square of 6.53. On their own k-mesh, these sums have 0.29 states per eV and atom at the Fermi level.", "The resistivity times λ is 9.98 × 10⁻¹⁶ Ω m² along a, 12.2 along b and 12.8 along c, with a harmonic mean of 11.5."]}, "run_times": {"this_property": ["r²SCAN single point with band energies, 5 runs (13 atoms, 256 k-points): from 15 s (bands at 72 k-points) to 50 s (bands at 320 k-points) on 16 vCPUs (AMD EPYC), summing to 2.9 min.", "BoltzTraP2, band interpolation and Boltzmann transport, 3 runs (13 atoms, 6 bands): from 9 s (72 irreducible k-points) to 14 s (200 irreducible k-points) on 4 vCPUs (AMD EPYC), summing to 36 s.", "Together these used 49 vCPU-minutes."]}}